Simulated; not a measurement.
{"formula": "SnGeO3", "space_group": "C2/c", "property": "spin–orbit splittings at the band edges", "method": {"name": "r²SCAN with spin–orbit coupling", "program": "dft", "known_error": "In our tests on 11 semiconductors with no atom heavier than tellurium, r²SCAN's split-off energies were typically 5% under the measured ones (in Carrier and Wei, arXiv:cond-mat/0403409), while its gaps are usually too narrow, and its spin splittings have had only one test against measurement (Sakano et al., arXiv:1205.3005)."}, "notes": ["The bands, and so the gap, were made self-consistent with spin–orbit coupling, with no atom moved.", "The crystal has an inversion, which with time reversal keeps every level twofold, so no band's spins are split.", "Coordinates of k are in the reciprocal axes of the conventional cell.", "The remaining notes are on the crystal's structure and ground state.", "The gap in r²SCAN is typically 20 to 30% too narrow, by our tests."], "caution": "The crystal's structure or ground state is in some doubt; see the notes after the results.", "values": {"r²SCAN_gap_without_the_coupling_eV": 1.76, "r²SCAN_gap_with_the_coupling_eV": 1.75, "valence_top_at": "Γ", "conduction_bottom_at": "zone-boundary point k = (1, 0, 0)", "valence_spin_splitting_meV": 0, "valence_spin_splitting_coefficient_α_eV_Å": 0, "conduction_spin_splitting_meV": 0, "conduction_spin_splitting_coefficient_α_eV_Å": 0}, "structure": {"cell": {"a": 10.911, "b": 9.821, "c": 5.621, "beta": 103.81}, "sites": [["Sn", "4e", 0, 0.1386, 0.25], ["Sn", "4e", 0, 0.6454, 0.25], ["Ge", "8f", 0.2472, 0.3934, 0.259], ["O", "8f", 0.114, 0.2, 0.6435], ["O", "8f", 0.1155, 0.2924, 0.1412], ["O", "8f", 0.2436, 0.4825, 0.5308]], "relaxed_in": "r²SCAN", "starting_structure": "a calculated one from the Open Quantum Materials Database"}, "ground_state": {"method": "r²SCAN", "program": "dft", "energy_above_hull_meV_per_atom": 104, "magnetic_order": "none"}, "notes_on_the_results": {"notes": ["Without the coupling, neither edge is a threefold level that lies clear of the other bands, so no split-off energy is given.", "The remaining notes are on the crystal's structure and ground state.", "Another structure of this formula, one from OQMD in space group R-3, lies 102 meV per atom below the crystal."]}, "run_times": {"this_property": ["r²SCAN+SOC single point with band energies (20 atoms, 30 k-points, with a search for the band edges over many further k-points): 14 s on 16 vCPUs (AMD EPYC)."]}}